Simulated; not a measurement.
{"formula": "Mn3Ge", "space_group": "P6_3/mmc", "property": "dilute substitutional solute", "of": {"solute": "C", "on_the_site_of": "Ge"}, "method": {"name": "r²SCAN supercell, relaxed in a fixed cell and corrected for its strain", "program": "dft", "known_error": "In pure non-magnetic metals, plain r²SCAN missed 22 measured heats of solution by 0.13 eV on average and up to 0.5, 32 changes of volume by 0.6 Å³ and up to 3.8, with transition metals' the worst, and 18 bindings with a vacancy by 0.07 eV and up to 0.2, and all three heats at saturation were 0.3 to 0.7 eV too high; no compound was checked; no magnet was checked in this functional."}, "notes": ["The remaining notes are on the crystal's structure and ground state.", "r²SCAN can give a metal moments that are too large, or that the real one lacks, and can choose the wrong order.", "r²SCAN's large moments on Mn made several metals' volumes over 5% too large in our tests."], "caution": "The crystal's structure or ground state is in some doubt; see the notes after the results.", "structure": {"cell": {"a": 5.35, "c": 4.41}, "sites": [["Mn", "6h", 0.8339, 0.6678, 0.25], ["Ge", "2c", "1/3", "2/3", 0.25]], "relaxed_in": "r²SCAN", "starting_structure": "a calculated one from the Materials Project"}, "values": {"replaces": "Ge", "heat_of_solution_from_its_element_eV": 2.24, "chemical_potential_of_the_replaced_atom_for_that_heat_from_its_element_eV": -0.48, "heat_of_solution_at_saturation_eV": 2.44, "change_of_volume_Å3_per_solute_atom": 4.2, "solute_moment_μB": 0.2}, "ground_state": {"method": "r²SCAN", "program": "dft", "energy_above_hull_meV_per_atom": null, "magnetic_order": "ferrimagnetic"}, "notes_on_the_results": {"notes": ["One atom of C took the place of one of Ge in a ferrimagnetic supercell of 64 atoms that repeats every 10.3 Å, and the atoms were relaxed in the fixed cell.", "Its heat of solution on Ge is 2.24 eV, counted from graphite (space group P6_3/mmc). By these energies the host lies above a mixture of other phases, and so can't grow in equilibrium. The conditions that those would set stand in for its growth, with a chemical potential, counted from the element at 0 K, of −0.48 eV for Ge. At saturation the heat on Ge is 2.44 eV, with chemical potentials, counted from the elements at 0 K, of −0.20 eV for C and −0.48 eV for Ge, in equilibrium with solid Mn₄Ge from our own calculations and solid Mn₄C from our own calculations. That heat depends on how stable solid Mn₄Ge and solid Mn₄C really are, for which only a predicted structure was used. The higher the heat at saturation, the less dissolves there. The other elements' sites weren't calculated, and may be cheaper. The host lies 36 meV per atom above its competing phases of other formulas, and is taken as level with them for the chemical potentials, which is a convention: setting them by the host and some of those phases could move a heat by many times that much.", "Relaxing moves the nearest atoms: 12 Mn by between 0.87 Å inwards and 0.27 Å outwards. The C ends 1.24 Å off the site, and as nearest neighbours has 6 Mn at 1.95 to 2.10 Å. By the cell's stress and the host's bulk modulus, each atom of C would swell the crystal by 4.2 Å³, or 31% of a mean atom's volume. The C has a moment of 0.19 μB, along the host's. It changes the crystal's net moment by −1.17 μB.", "No site between the atoms was calculated, and C usually prefers one in a metal. The cell was relaxed again after the C had been pushed 0.3 Å off its place, so that no symmetry could hold it. That gained no more than 0.02 eV. A lower form may still have been missed. Zero-point motion and the entropy of vibrations are left out.", "The remaining notes are on the crystal's structure and ground state.", "A non-collinear magnetic order, of which none was calculated, is likely to be lower.", "In its magnetic order, a distortion strains the crystal by up to 0.6% and shifts atoms by up to 0.06 Å, which is averaged out in the structure that is given."]}, "run_times": {"this_property": ["Choice of a supercell: 2 s on 16 vCPUs (Intel Xeon).", "r²SCAN single point (8 atoms, 1,536 k-points, spin-polarised): 42 s on 4 vCPUs (Intel Xeon 6975P-C).", "r²SCAN single point, 3 runs (spin-polarised): from 21 s (8 atoms, 1,536 k-points) to 7.3 min (64 atoms, 192 k-points) on 16 vCPUs (AMD EPYC), summing to 8.1 min.", "r²SCAN relaxation in a fixed cell, 3 runs (64 atoms, 3×3×3 k-mesh, spin-polarised): from 5.3 min (5 steps) to 40 min (8 steps) on 16 vCPUs, summing to 59 min.", "Together these used 18 vCPU-hours.", "Its runs, timed or not, include those on the perfect crystal, but not any shared ones behind its elements' energies and its competing phases."]}}